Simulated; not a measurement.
{"formula": "K2Be(SO4)2·2H2O", "space_group": "P2_1/c", "property": "spin–orbit splittings at the band edges", "method": {"name": "r²SCAN with spin–orbit coupling", "program": "dft", "known_error": "In our tests on 11 semiconductors with no atom heavier than tellurium, r²SCAN's split-off energies were typically 5% under the measured ones (in Carrier and Wei, arXiv:cond-mat/0403409), while its gaps are usually too narrow, and its spin splittings have had only one test against measurement (Sakano et al., arXiv:1205.3005)."}, "notes": ["The bands, and so the gap, were made self-consistent with spin–orbit coupling, with no atom moved.", "The crystal has an inversion, which with time reversal keeps every level twofold, so no band's spins are split.", "Coordinates of k are in the reciprocal axes of the conventional cell.", "The remaining notes are on the crystal's structure and ground state.", "The gap in r²SCAN is typically 20 to 30% too narrow, by our tests."], "structure": {"cell": {"a": 11.109, "b": 11.551, "c": 7.281, "beta": 95.92}, "sites": [["K", "4e", 0.0917, 0.2413, 0.4771], ["K", "4e", 0.3891, 0.0982, 0.8227], ["Be", "4e", 0.233, 0.583, 0.9097], ["H", "4e", 0.0892, 0.5171, 0.6968], ["H", "4e", 0.1883, 0.5854, 0.5951], ["H", "4e", 0.2948, 0.7293, 0.3868], ["H", "4e", 0.4074, 0.6869, 0.9631], ["S", "4e", 0.1259, 0.5531, 0.2473], ["S", "4e", 0.3663, 0.1134, 0.3299], ["O", "4e", 0.01, 0.5948, 0.3059], ["O", "4e", 0.1294, 0.0732, 0.7414], ["O", "4e", 0.1353, 0.6039, 0.059], ["O", "4e", 0.1497, 0.5801, 0.711], ["O", "4e", 0.229, 0.5966, 0.3752], ["O", "4e", 0.269, 0.1867, 0.2406], ["O", "4e", 0.3101, 0.0312, 0.4611], ["O", "4e", 0.3251, 0.6906, 0.8963], ["O", "4e", 0.4254, 0.0458, 0.1954], ["O", "4e", 0.4521, 0.1852, 0.4491]], "relaxed_in": "r²SCAN", "starting_structure": "a calculated one from the Materials Project"}, "values": {"r²SCAN_gap_without_the_coupling_eV": 6.06, "r²SCAN_gap_with_the_coupling_eV": 6.06, "valence_top_at": "near k = (0.5, 0, −0.08)", "conduction_bottom_at": "Γ", "valence_spin_splitting_meV": 0, "valence_spin_splitting_coefficient_α_eV_Å": 0, "conduction_spin_splitting_meV": 0, "conduction_spin_splitting_coefficient_α_eV_Å": 0}, "ground_state": {"method": "r²SCAN", "program": "dft", "energy_above_hull_meV_per_atom": 0, "magnetic_order": "none"}, "notes_on_the_results": {"notes": ["Without the coupling, neither edge is a threefold level that lies clear of the other bands, so no split-off energy is given."]}, "run_times": {"this_property": ["r²SCAN+SOC single point with band energies (76 atoms, 12 k-points, with a search for the band edges over many further k-points): 64 s on 16 vCPUs (AMD EPYC)."]}}